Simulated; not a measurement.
{"material": "amorphous SiO₂/largely crystalline HfO₂ with an oxide layer of 75% Mo and 25% Te", "family": "dipole layers between amorphous silica and largely crystalline hafnia", "design": {"dopant": "Te", "codopant": "Mo", "share": 75}, "added_cations_1e14_per_cm2": {"Mo": 5.44, "Te": 1.81}, "method": "Learned potentials made this structure. NEP89 quenched the two films, and PET-MAD relaxed them, and then, with every mass set to 25 u, melted the middle of the stack at 5000 K, held it at 3200 K for 4.5 ps, cooled it to 1400 K in 9 ps and then to 100 K, and relaxed it. r²SCAN at 500 eV (PAW, Γ point, dipole correction) then relaxed it for up to 12 steps, towards 0.12 eV/Å. Atoms tagged 0 stayed where the potentials put them, and those tagged 2 moved as one body. The undoped stacks' and crystalline oxides' values were calculated beforehand in the DFT code, with the same PAW files. A threshold shift is the vacuum step of a blank, which is the same stack with a layer of HfO₂, less this stack's.", "check_against_measurements": "This method missed its check: for six elements, differences between mean shifts were 0.32 V off, where 0.25 was allowed and predicting no change gives 0.44. That supports a large change's direction, and not its size. The other quantities are unchecked. No measured shift was compared for Mo. No measured shift was compared for Te.", "limits": "There is no silicon channel, gate metal or fixed charge, and the layer was put at the interface by hand. The potentials have no explicit long-range electrostatics. PET-MAD's energies favour large dipoles more than r²SCAN's do, so it probably exaggerates differences between layers. The slab's free faces can set its gap. The melt's height is fixed by an assumed volume for each oxide, which the added thickness mostly repeats.", "note": "This is one small glass. Its step scatters from glass to glass by 0.6 to 1.2 V, depending on the layer, so only the mean of many is a prediction. A state's shares are as the DFT code divides it among the atoms, and another division would give other shares.", "zero_of_the_shifts": "The blank only adds HfO₂ to HfO₂, which should shift nothing, yet its vacuum step lies 0.26 ± 0.05 V from that of the stack with no layer, for an unknown cause. So the zero of these shifts is unsure by about that much, and those from the blank were mostly more negative than the measured ones.", "threshold_shift_of_all_cells_V": {"mean": -0.479, "standard_error": 0.072, "cells": 123, "mean_from_the_stack_with_no_layer": -0.195}, "r2SCAN": {"vacuum_step_hafnia_less_silica_eV": -0.312, "slab_gap_eV": 2.38, "highest_filled_state_shares": {"Si": 0.0, "O": 0.96, "Hf": 0.04, "Mo": 0.0, "Te": 0.0}, "lowest_empty_state_shares": {"Si": 0.0, "O": 0.39, "Hf": 0.07, "Mo": 0.54, "Te": 0.0}, "threshold_shift_V": -1.62, "largest_force_left_eV_per_angstrom": 0.045, "dopants": {"Mo": {"effective_coordination_number": 3.89, "oxygen_bond_angstrom": 1.775, "share_of_its_oxygens_on_Si": 0.12, "share_of_its_oxygens_on_Hf": 0.52}, "Te": {"effective_coordination_number": 3.22, "oxygen_bond_angstrom": 1.922, "share_of_its_oxygens_on_Si": 0.33, "share_of_its_oxygens_on_Hf": 0.33}}, "Si_O_Si_bridges": 44, "oxygens_on_one_Si": 8, "O_O_bonds": 0}, "structure_from_the_learned_potentials": {"cell_angstrom": [10.5, 10.5, 31.0], "elements": "Si O O O O Si Si O O O Si O Si O O Si Si O Si Si O O O O O O O Si O O Si O O O O O O O Si O Si Si O O Si O Si O O O O Si O O O O Si O O O Si O O Si O O Si O O Si Si Si O Hf Hf O O O O O O O O Hf O Hf O O O O O Hf O Hf O Hf O O O O O Hf Hf O O Hf Hf O O O O O Hf Hf O O O O Hf Hf O O O O Hf Hf O O O O Hf Hf O O Hf Hf O Hf Hf O O O Hf O O O O O Mo Mo O O O O O Mo O Mo O O Te Mo O O Te Mo O O O O O O O O", "tags": "000001011011011100101010101100101100001101100101011011011110000110100100221222121111112221212121122121112212111222111122122112111222222112212211111111111111111111111111111111", "positions_angstrom": [[2.89, 8.423, 5.958], [7.888, 6.806, 6.306], [8.286, 2.009, 7.284], [9.665, 8.575, 5.81], [4.387, 8.602, 5.382], [0.343, 9.375, 12.202], [6.776, 9.222, 8.839], [4.163, 3.525, 9.835], [4.49, 3.406, 16.226], [8.072, 8.752, 7.975], [2.978, 8.745, 18.387], [0.204, 5.507, 10.746], [1.938, 3.24, 7.025], [7.268, 0.076, 9.6], [8.66, 6.409, 13.619], [9.19, 5.363, 10.09], [1.843, 8.073, 8.499], [3.144, 2.26, 6.545], [8.364, 7.341, 12.322], [1.388, 6.0, 6.5], [5.952, 2.065, 10.718], [4.971, 0.527, 5.793], [1.64, 8.413, 12.434], [1.742, 9.541, 5.6], [8.689, 3.838, 10.39], [8.966, 5.626, 8.494], [8.366, 6.467, 10.943], [9.028, 2.772, 11.578], [0.643, 9.047, 7.958], [0.4, 2.81, 6.721], [0.59, 1.117, 10.206], [2.182, 4.626, 6.262], [4.254, 8.296, 11.865], [8.943, 3.632, 12.942], [7.006, 9.18, 5.548], [5.868, 2.868, 6.237], [1.496, 6.551, 8.031], [10.315, 5.756, 6.202], [2.771, 7.83, 11.439], [6.157, 8.279, 10.001], [8.16, 8.385, 6.381], [6.866, 0.786, 11.002], [8.151, 1.419, 11.725], [10.125, 0.452, 6.33], [8.85, 5.644, 6.871], [2.191, 1.474, 10.122], [0.329, 9.528, 6.42], [2.312, 8.333, 9.985], [4.987, 1.571, 8.296], [10.499, 2.185, 11.282], [2.701, 6.229, 11.411], [9.874, 1.693, 7.302], [0.364, 10.123, 10.765], [6.034, 10.211, 11.864], [2.157, 7.042, 5.522], [6.836, 7.848, 12.496], [5.802, 8.637, 11.553], [2.102, 3.769, 11.315], [10.264, 5.885, 18.254], [5.635, 9.435, 7.712], [4.702, 1.822, 6.704], [6.578, 3.609, 8.598], [3.113, 8.473, 7.575], [1.485, 5.199, 11.691], [9.052, 1.419, 17.073], [1.97, 3.516, 8.61], [2.637, 3.045, 9.988], [10.328, 1.296, 8.787], [8.047, 4.34, 6.407], [5.456, 2.717, 9.352], [7.188, 3.207, 7.129], [5.518, 9.542, 6.099], [3.416, 2.071, 23.79], [10.415, 0.601, 25.183], [3.386, 7.345, 21.493], [6.912, 2.07, 23.794], [5.161, 4.558, 25.56], [5.167, 6.999, 25.611], [5.02, 8.382, 22.029], [5.168, 9.808, 25.556], [9.536, 1.888, 14.705], [2.328, 4.665, 19.212], [10.139, 5.011, 20.856], [3.298, 1.111, 21.956], [2.491, 2.183, 17.635], [0.976, 6.126, 19.874], [10.413, 4.598, 23.603], [10.41, 7.322, 23.797], [10.421, 9.85, 23.599], [5.144, 1.375, 18.067], [1.668, 9.805, 25.554], [6.37, 8.714, 17.974], [3.413, 4.599, 23.604], [3.394, 4.12, 21.033], [10.414, 2.073, 23.797], [5.606, 1.881, 20.033], [2.667, 7.579, 19.535], [3.414, 7.32, 23.8], [8.662, 4.558, 25.558], [4.925, 3.861, 19.277], [6.918, 7.318, 23.791], [1.441, 1.228, 19.373], [3.648, 4.657, 17.723], [2.176, 5.751, 21.515], [1.668, 1.746, 25.606], [3.416, 0.6, 25.181], [6.631, 9.328, 21.321], [8.66, 7.002, 25.618], [6.45, 7.767, 19.939], [8.593, 8.936, 21.841], [8.756, 2.975, 21.888], [3.42, 9.844, 23.599], [6.914, 5.852, 25.187], [8.662, 3.188, 24.085], [7.756, 4.806, 19.759], [1.658, 8.347, 21.974], [4.703, 5.823, 21.009], [8.068, 4.478, 15.698], [6.913, 0.603, 25.185], [8.663, 8.438, 24.082], [7.069, 10.382, 17.035], [1.661, 4.554, 25.559], [8.668, 9.811, 25.55], [4.902, 2.934, 21.817], [8.441, 0.624, 18.719], [1.663, 8.436, 24.082], [10.414, 7.877, 19.811], [1.614, 0.315, 21.223], [10.082, 0.227, 19.834], [5.162, 1.751, 25.613], [5.163, 3.19, 24.085], [5.167, 8.436, 24.084], [1.658, 6.997, 25.612], [6.914, 9.848, 23.602], [10.409, 5.85, 25.188], [6.056, 5.812, 19.512], [2.067, 2.913, 21.968], [1.665, 3.188, 24.083], [3.411, 5.85, 25.19], [10.31, 2.711, 19.401], [8.662, 1.751, 25.612], [6.915, 4.596, 23.603], [0.004, 9.356, 21.276], [3.328, 1.862, 20.042], [8.477, 9.032, 18.604], [4.858, 6.147, 17.957], [4.506, 9.163, 18.532], [9.911, 7.982, 16.561], [7.908, 4.748, 14.044], [0.687, 1.309, 14.647], [0.59, 0.019, 13.312], [3.611, 6.602, 14.491], [1.862, 2.654, 14.511], [6.714, 1.812, 14.957], [2.731, 8.047, 16.897], [9.276, 7.423, 18.007], [0.987, 0.469, 16.073], [4.008, 1.756, 16.783], [6.268, 4.742, 13.62], [5.482, 8.219, 16.097], [2.857, 4.739, 14.408], [9.076, 3.664, 20.345], [2.019, 10.024, 18.568], [1.271, 5.227, 13.332], [3.807, 8.335, 15.314], [7.941, 0.808, 15.602], [7.539, 6.874, 17.731], [2.296, 4.976, 16.168], [7.582, 2.253, 19.662], [8.28, 10.007, 14.558], [9.484, 8.508, 12.27], [3.879, 0.462, 15.653], [5.163, 0.436, 21.47], [6.677, 10.418, 19.628]]}, "structure_after_r2SCAN": {"cell_angstrom": [10.5, 10.5, 31.0], "elements": "Si O O O O Si Si O O O Si O Si O O Si Si O Si Si O O O O O O O Si O O Si O O O O O O O Si O Si Si O O Si O Si O O O O Si O O O O Si O O O Si O O Si O O Si O O Si Si Si O Hf Hf O O O O O O O O Hf O Hf O O O O O Hf O Hf O Hf O O O O O Hf Hf O O Hf Hf O O O O O Hf Hf O O O O Hf Hf O O O O Hf Hf O O O O Hf Hf O O Hf Hf O Hf Hf O O O Hf O O O O O Mo Mo O O O O O Mo O Mo O O Te Mo O O Te Mo O O O O O O O O", "tags": "000001011011011100101010101100101100001101100101011011011110000110100100221222121111112221212121122121112212111222111122122112111222222112212211111111111111111111111111111111", "positions_angstrom": [[2.89, 8.423, 5.958], [7.888, 6.806, 6.306], [8.286, 2.009, 7.284], [9.665, 8.575, 5.81], [4.387, 8.602, 5.382], [0.162, 9.385, 12.151], [6.776, 9.222, 8.839], [4.168, 3.535, 9.833], [3.532, 2.8, 16.614], [8.072, 8.752, 7.975], [2.007, 8.196, 18.725], [0.132, 5.467, 10.768], [1.938, 3.24, 7.025], [7.26, 0.076, 9.587], [8.656, 6.355, 13.554], [9.136, 5.309, 10.089], [1.843, 8.073, 8.499], [3.144, 2.26, 6.545], [8.258, 7.255, 12.266], [1.388, 6.0, 6.5], [5.944, 2.048, 10.718], [4.971, 0.527, 5.793], [1.557, 8.601, 12.475], [1.742, 9.541, 5.6], [8.649, 3.783, 10.412], [8.966, 5.626, 8.494], [8.233, 6.364, 10.906], [9.04, 2.714, 11.578], [0.643, 9.047, 7.958], [0.4, 2.81, 6.721], [0.606, 1.119, 10.19], [2.182, 4.626, 6.262], [4.175, 8.292, 11.85], [9.041, 3.466, 13.003], [7.006, 9.18, 5.548], [5.868, 2.868, 6.237], [1.496, 6.551, 8.031], [10.315, 5.756, 6.202], [2.653, 7.87, 11.525], [6.123, 8.288, 9.991], [8.16, 8.385, 6.381], [6.85, 0.759, 10.999], [8.155, 1.367, 11.704], [10.125, 0.452, 6.33], [8.85, 5.644, 6.871], [2.206, 1.483, 10.117], [0.329, 9.528, 6.42], [2.244, 8.243, 10.014], [4.987, 1.571, 8.296], [10.52, 2.186, 11.253], [2.491, 6.29, 11.709], [9.874, 1.693, 7.302], [0.333, 10.129, 10.726], [6.02, 10.179, 11.852], [2.157, 7.042, 5.522], [6.738, 7.758, 12.471], [5.734, 8.61, 11.549], [2.111, 3.81, 11.31], [9.278, 5.36, 18.555], [5.635, 9.435, 7.712], [4.702, 1.822, 6.704], [6.578, 3.609, 8.598], [3.113, 8.473, 7.575], [1.359, 5.144, 11.788], [8.245, 0.858, 17.366], [1.97, 3.516, 8.61], [2.638, 3.064, 9.995], [10.328, 1.296, 8.787], [8.047, 4.34, 6.407], [5.456, 2.716, 9.357], [7.188, 3.207, 7.129], [5.518, 9.542, 6.099], [2.358, 1.493, 24.109], [9.357, 0.023, 25.502], [2.345, 6.771, 21.835], [5.853, 1.492, 24.114], [4.102, 3.98, 25.879], [4.108, 6.421, 25.93], [3.976, 7.82, 22.338], [4.109, 9.23, 25.875], [8.63, 1.537, 14.933], [1.299, 4.127, 19.511], [9.11, 4.422, 21.154], [2.284, 0.533, 22.282], [1.447, 1.623, 17.956], [-0.06, 5.58, 20.202], [9.354, 4.021, 23.922], [9.352, 6.744, 24.117], [9.362, 9.272, 23.918], [4.088, 0.742, 18.425], [0.61, 9.227, 25.873], [5.428, 8.259, 18.343], [2.354, 4.021, 23.923], [2.345, 3.547, 21.349], [9.355, 1.495, 24.116], [4.586, 1.334, 20.356], [1.644, 7.039, 19.86], [2.355, 6.742, 24.119], [7.603, 3.98, 25.877], [3.896, 3.286, 19.6], [5.859, 6.74, 24.11], [0.429, 0.66, 19.716], [2.641, 4.1, 18.051], [1.138, 5.172, 21.828], [0.609, 1.168, 25.925], [2.358, 0.022, 25.5], [5.604, 8.777, 21.664], [7.601, 6.425, 25.937], [5.467, 7.232, 20.266], [7.556, 8.363, 22.171], [7.676, 2.407, 22.201], [2.361, 9.267, 23.918], [5.856, 5.274, 25.506], [7.604, 2.61, 24.404], [6.719, 4.281, 20.098], [0.596, 7.746, 22.291], [3.663, 5.264, 21.33], [8.464, 4.457, 15.776], [5.854, 0.025, 25.504], [7.605, 7.86, 24.402], [6.144, 9.954, 17.35], [0.603, 3.977, 25.878], [7.609, 9.233, 25.87], [3.854, 2.364, 22.144], [7.502, 0.132, 19.02], [0.604, 7.858, 24.401], [9.371, 7.315, 20.136], [0.623, -0.289, 21.543], [9.091, -0.356, 20.17], [4.103, 1.173, 25.932], [4.104, 2.612, 24.404], [4.108, 7.858, 24.403], [0.599, 6.419, 25.931], [5.856, 9.27, 23.921], [9.35, 5.273, 25.507], [5.026, 5.29, 19.856], [1.028, 2.324, 22.269], [0.606, 2.61, 24.402], [2.352, 5.272, 25.509], [9.246, 2.106, 19.726], [7.603, 1.173, 25.931], [5.856, 4.018, 23.922], [-1.033, 8.788, 21.621], [2.309, 1.291, 20.371], [7.524, 8.534, 18.877], [3.843, 5.584, 18.29], [3.534, 8.606, 18.926], [8.934, 7.439, 16.866], [8.118, 4.655, 14.144], [-0.192, 1.062, 14.802], [-0.014, 0.008, 13.284], [3.076, 6.051, 14.905], [0.979, 2.427, 14.78], [5.897, 1.397, 15.309], [1.83, 7.516, 17.215], [8.283, 6.892, 18.31], [0.13, 0.036, 16.092], [2.98, 1.168, 17.136], [6.455, 4.501, 13.926], [4.589, 7.812, 16.475], [2.237, 4.256, 14.69], [8.02, 3.096, 20.662], [1.032, 9.479, 18.852], [0.955, 4.97, 13.377], [2.939, 7.806, 15.671], [7.077, 0.336, 15.933], [6.538, 6.378, 18.04], [1.496, 4.554, 16.367], [6.552, 1.74, 19.899], [7.458, 9.609, 14.812], [9.374, 8.417, 12.086], [2.942, -0.081, 15.95], [4.153, -0.119, 21.775], [5.741, 9.882, 19.966]]}, "run_times": ["melt and quench of 2 cells with the learned potential PET-MAD, 64 runs (174 atoms): 2,649 to 7,517 s each on 4 vCPUs (AMD EPYC, Intel Xeon).", "r²SCAN relaxation, 128 runs (174 atoms): 119 to 996 s each on 16 vCPUs (AMD EPYC, Intel Xeon).", "HSE06 single point, 4 runs (174 atoms): 611 to 1,104 s each on 16 vCPUs (AMD EPYC, Intel Xeon)."]}